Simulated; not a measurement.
{"formula": "K2CrNp2S6", "space_group": "C2/m", "property": "magnetic ground state among collinear orders", "method": {"name": "r²SCAN+rVV10", "program": "dft", "known_error": "On compounds of Ce, Yb and the actinides in our tests, it told rightly whether a magnet has a net moment or is an antiferromagnet in 29 of 41, and gave moments to 30 of 43 that have no magnetic order."}, "notes": ["The moments are spins alone, and a site's is that within a sphere whose radius is about 0.4 of its atom's shortest bond.", "A label such as S1 counts that element's sites, in the structure's order.", "The values with spin–orbit coupling rest on a further run, with no atom moved and the spins started along c. All the others leave it out. A small change in an actinide's spin doesn't show that the coupling matters little.", "A partly filled 5f shell has several states in r²SCAN, and a calculation can end in one that is up to 0.1 eV per atom above the lowest, with another gap and another ranking of the magnetic orders.", "The moments on neptunium are the spins alone, without the orbital moment, which opposes the spin and is usually as large or larger. The real moments on neptunium, and their order, may be quite different, or they may vanish.", "r²SCAN puts the filled 5f levels of neptunium too high and the empty ones too low, so the real gap may be much wider than r²SCAN's.", "The ground state's two gaps alone don't show whether spin–orbit coupling has inverted the bands.", "With spin–orbit coupling a gap in r²SCAN+rVV10 is usually too narrow, unless the bands are inverted, so it needn't be nearer the real one than the gap without."], "caution": "Some of these results are doubtful; see the notes after them.", "values": {"magnetic_order": "ferromagnetic", "kind_of_order_is_decided_in_this_method": false, "net_moment_μB_per_formula_unit": 10.0, "magnetisation_T": 0.4, "site_moments_μB": {"Cr": 2.88, "Np": [3.54, 3.05], "S1": -0.07, "S2": -0.07}, "with_spin_orbit": {"sizes_of_spin_moments_μB": {"Cr": 2.89, "Np": {"from": 2.9, "to": 3.38}}, "net_spin_moment_μB_per_formula_unit": 9.74}, "without_it_on_the_same_k_points": {"sizes_of_spin_moments_μB": {"Cr": 2.88, "Np": {"from": 3.05, "to": 3.54}}, "net_spin_moment_μB_per_formula_unit": 10.0}, "list_of_orders_from_another_structure_or_filling": [{"order": "parallel spins", "energy_meV_per_magnetic_atom": 0}, {"order": "spins opposed in none of the Np–Np pairs at 3.82 Å, none of the Cr–Np pairs at 3.87 Å, none at 3.91 Å and all at 7.70 Å", "energy_meV_per_magnetic_atom": 0.1}, {"order": "spins opposed in none of the Np–Np pairs at 3.82 Å, half of the Cr–Np pairs at 3.87 Å, none at 3.91 Å and all at 7.70 Å", "energy_meV_per_magnetic_atom": 18.2}, {"order": "spins opposed in all of the Np–Np pairs at 3.82 Å, half of the Cr–Np pairs at 3.87 Å, all at 3.91 Å and half at 7.70 Å", "energy_meV_per_magnetic_atom": 25}, {"order": "Cr opposed to Np (spins opposed in none of the Np–Np pairs at 3.82 Å, all of the Cr–Np pairs at 3.87 Å, all at 3.91 Å and all at 7.70 Å)", "energy_meV_per_magnetic_atom": 48}]}, "structure": {"cell": {"a": 6.767, "b": 11.53, "c": 7.749, "beta": 107.34}, "sites": [["K", "4g", 0, 0.1718, 0], ["Cr", "2c", 0, 0, 0.5], ["Np", "4h", 0, 0.3336, 0.5], ["S", "4i", 0.2345, 0, 0.3084], ["S", "8j", 0.2201, 0.1527, 0.6935]], "relaxed_in": "r²SCAN+rVV10", "starting_structure": "a calculated one from the Alexandria database"}, "ground_state": {"method": "r²SCAN+rVV10", "program": "dft", "energy_above_hull_meV_per_atom": 70}, "notes_on_the_results": {"notes": ["By their coarse meshes of k-points, the list's energies can be several meV off.", "The runs in the list of orders had another structure, spin state or filling of the orbitals than the ground state, so their energies don't measure the coupling of its spins.", "The magnetic order is undecided, since an order that lay near or below parallel spins in rougher runs has no final run on this structure. The values are for the lowest that has one.", "This is the lowest state found from 12 collinear starts. The list's distances and energies, per Cr or Np atom, are from rougher runs with fewer k-points, on the structure to which parallel spins first relaxed. With the full k-points, the best other state, with Cr opposed to Np, lies 20 meV per Cr or Np atom higher. Relaxing the crystal in its magnetic order failed or led to another order, so its structure is not its own minimum. The list leaves out further states, from +22 up. In the list, the states at 0, +0.1, +18.2 and +48 are metals.", "Parallel spins gain 26 meV per Cr or Np atom by a distortion that changes the crystal's symmetry, to which an opposed order led. Much of that gain may come from another filling of the f orbitals, and not from the atoms' moves.", "A distortion to a lower symmetry shifts atoms by up to 0.07 Å, which is averaged out in the structure that is given. Before that averaging, half of Np has 6 S (2 at 2.69, 2 at 2.70 and 2 at 2.71 Å) and half has 6 S (2 at 2.78 and 4 at 2.79 Å).", "Another order, which lay 0.1 meV per Cr or Np atom above parallel spins in the rougher runs, has no final run on this state's structure. So their lead may be smaller."]}}